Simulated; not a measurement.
{"formula": "Ca2Ti3O8", "space_group": "C2/m", "property": "point defect", "of": {"defect": "Co on Ti's site", "site": ["Ti", "2a", 0, 0, 0]}, "method": {"name": "r²SCAN supercell at one k-point, searched from several starting structures in PBEsol, relaxed in VASP, given its energies by single points in our DFT code, corrected for its size, and set against HSE06's band edges", "program": "VASP 6.6.1 for the supercells' structures, with our DFT code for their energies, our DFT code for the band edges and the permittivity, and pydefect 0.10.1 for the correction", "known_error": "Twenty-nine levels of Ti to Cu, nearly all in tetrahedral semiconductors, were 0.2 eV from measured ones on average, but both in gaps of over 3.5 eV were 0.8 too high; formation energies were 0.5 eV off for Schottky and Frenkel pairs, nearly all in halides, and a like calculation of neutral oxygen vacancies was 0.8 eV off. All those tests but the oxygen vacancies' had VASP's energies for the supercells, and not our DFT code's. The cells weren't relaxed again in our DFT code, which would usually change the energies only slightly. A capture's relaxation and emission peak are more sensitive to that."}, "notes": ["Where Co has a partly filled d or f shell, its levels are less sure, since r²SCAN misplaces such a shell.", "Only the nearest neighbours are listed, so longer bonds may be left out. In such a compound of Ti, HSE06's gap may be too wide as well as too narrow, and the levels' depths err with it. The edges' error also passes into the formation energies of charged states, and of those with a shallow or localised carrier.", "The remaining notes are on the crystal's structure and ground state.", "In a wide-gap oxide of Ti, V, Nb, Ta, Mo or W, the gap in r²SCAN is typically 0 to 15% below the measured edge of absorption, by our tests."], "caution": "Some of these results are doubtful; see the notes after them.", "values": {"host_band_gap_eV": 4.42, "stable_charges": [1, 0, -1, -2], "further_charges_may_be_stable": true, "transition_levels": [{"charges": "+1/0", "above_valence_band_eV": 1.19, "below_conduction_band_eV": 3.23}, {"charges": "0/-1", "above_valence_band_eV": 2.19, "below_conduction_band_eV": 2.23}, {"charges": "-1/-2", "above_valence_band_eV": 3.44, "below_conduction_band_eV": 0.98}], "formation_energy_with_fermi_level_at_valence_band_top_eV": {"+1": -0.22, "0": 0.97, "-1": 3.16, "-2": 6.6}, "formation_energy_with_fermi_level_in_mid_gap_eV": 0.95, "growth_for_these_energies": {"favours_the_defect": "most", "chemical_potentials_from_elements_at_0_K_eV": {"Co": -1.72, "Ti": -7.83}, "in_equilibrium_with": ["the phases into which the crystal would decompose, in its place", "O₂ gas at 1000 K and 1 bar", "solid CaTi₂O₅ (structure by analogy)", "solid CaTiO₃ from the Materials Project", "solid Co₃O₄ from the Materials Project"]}, "unpaired_electrons": {"+1": 2, "0": 1, "-1": 0, "-2": 3}, "capture_of_a_carrier": {"charge_before": 0, "captures": "electron", "zero_phonon_line_eV": 2.23, "relaxation_energy_eV": 0.77, "mean_phonon_energy_meV": 75, "huang_rhys_factor": 10.3, "classical_barrier_to_nonradiative_capture_eV": 0.69, "emission_peak_if_radiative_eV": 1.46, "emission_width_at_300_K_eV": 0.6}}, "structure": {"cell": {"a": 11.134, "b": 6.07, "c": 5.05, "beta": 110.51}, "sites": [["Ca", "4i", 0.2747, 0, 0.8382], ["Ti", "2a", 0, 0, 0], ["Ti", "4h", 0, 0.2662, 0.5], ["O", "4i", 0.0994, 0, 0.4054], ["O", "4i", 0.3965, 0, 0.548], ["O", "8j", 0.1037, 0.2201, 0.8933]], "relaxed_in": "r²SCAN", "starting_structure": "a calculated one from the Materials Project"}, "ground_state": {"method": "r²SCAN", "program": "our DFT code", "energy_above_hull_meV_per_atom": 9, "magnetic_order": "none"}, "notes_on_the_results": {"notes": ["Charges from +3 to −3 were calculated, in a supercell of 78 atoms whose images lie 10.1 Å apart. There, at one mean-value k-point, away from Γ, VASP relaxed 33 defect structures with PBEsol, and then, with r²SCAN, the best at each charge that the defect held. A relaxation stops, often at its first step in the second functional, once it is predicted to gain under 4 meV more in the first or 8 meV in the second, and that gain is counted. One that runs out of steps may have up to 50 meV left. The size correction (after Kumagai and Oba) uses a static permittivity of 11 to 65 by axis. Of two sites it is on the one that is lowest at a charge of −1, by 0.04 eV in PBEsol. Its other charges were started only there, and on another site its levels may differ.", "Aligned by the mean electrostatic potential, HSE06's valence-band top lies 0.67 eV below r²SCAN's, and its conduction-band bottom 0.53 eV above r²SCAN's, whose gap is 3.22 eV with the supercell's settings. Unless it is said below, a deep level stays put while those edges move, so its depth changes by that edge's shift.", "The formation energies and levels are from single points in our DFT code with r²SCAN, at the same k-point, on the structures that VASP relaxed: the perfect cell's and the defect's at charges of +3, +2, +1, 0, −1 and −2. The elements' energies are our DFT code's too, as the chemical potentials are. The structures, the spins, the orbitals that decide which states count and the relaxation that follows a capture are VASP's. So are r²SCAN's own gap and band edges above, and the energy by which the perfect crystal traps a carrier, which therefore compares only roughly with the energies here.", "At a charge of −1, it has 6 O at 1.93 Å, where Ti had 6 O at 1.96 Å. At a charge of −2, with three unpaired electrons and 88% of the atoms' spin on one Co, it has 6 O at 2.04 to 2.09 Å, where Ti had 6 O at 1.96 Å. At a charge of 0, with one unpaired electron and 80% of the atoms' spin on one Co, it has 6 O at 1.87 to 1.93 Å, where Ti had 6 O at 1.96 Å. At a charge of +1, with two unpaired electrons and 80% of the atoms' spin on one Co, it has 6 O at 1.85 to 1.88 Å, where Ti had 6 O at 1.96 Å. At a charge of +2, with three unpaired electrons and 61% of the atoms' spin on one Co, it has 6 O at 1.85 Å, where Ti had 6 O at 1.96 Å.", "These energies put the crystal 9 meV per atom above its competing phases of other formulas, which is within the functional's error, so it is taken as level with them, which narrows the chemical potentials' range or fixes them.", "At a charge of 0 the defect can capture an electron from the conduction-band bottom, which frees 2.23 eV. The atoms then move, by 1.0 amu^½ Å in mass-weighted distance, and give 0.77 eV to phonons, so the emission peaks at 1.46 eV. Of that relaxation, 0.38 eV is the correction for the cell's size, mostly for the ions' polarisation beyond it. The motion and its forces are only those within the cell. By the forces that set off that motion, the phonons' mean energy is 75 meV, and so the Huang–Rhys factor is 10. That makes the band 0.57 eV wide at half its height in the cold, and 0.60 eV at 300 K. The two states' parabolas cross 0.69 eV up, which is the classical barrier to capture without light. Any error in HSE06's gap passes into these energies. Stiff modes rule the phonons' mean energy, so the Huang–Rhys factor is a lower bound. This isn't the light of a transition within Co's own d or f shells, which wasn't calculated. The electron is taken from its band's edge, though by this method it first traps itself in this crystal, by 0.53 eV, which would lower the zero-phonon line by as much. In our tests in GaN, this method's emission peaks were 0.15 to 0.9 eV too low.", "At a charge of +2, but for the move of the valence-band top to HSE06's, holes are bound hardly more deeply than in the perfect crystal, if at all, and may lie on the host. So that charge isn't counted. Whether a charge more positive than +1 is stable isn't known, since that turns on an energy that this method can't give.", "These numbers aren't settled, and are only for information. With the Fermi level at the valence-band top, the formation energy came out at 0.91 eV at a charge of +3 and −0.72 eV at +2. Counted from the valence-band top, the runs put the level (+2/+1) at 0.50 eV.", "O₂ is taken as no richer than at 1000 K and 1 bar, and all else is at 0 K. With the Fermi level less than 0.22 eV above the valence-band top, or less than 1.26 eV below the conduction-band bottom, its energy is below zero, so it would form until it had pushed the Fermi level back."]}, "run_times": {"this_property": ["Our DFT code, r²SCAN single point, 8 runs: from 7 s (13 atoms, 60 k-points) to 95 s (78 atoms, 1 k-point, spin-polarised) on 4 vCPUs (Intel Xeon), summing to 7.6 min.", "Our DFT code, HSE06 single point with band energies (13 atoms, 32 k-points, bands at 7 k-points): 51 s on 16 vCPUs (AMD EPYC).", "Our DFT code, r²SCAN single point with band energies (13 atoms, 135 k-points, bands at 4 k-points): 11 s on 4 vCPUs (AMD EPYC).", "Our DFT code, r²SCAN DFPT Γ-point phonons, permittivity and Born charges with their ground state (13 atoms, 60 k-points, further k-points of its own for the field's response): 38 s on 4 vCPUs (AMD EPYC 9R45).", "pydefect, finite-size charge corrections, 41 runs: 2 to 4 s each on 4 vCPUs (AMD EPYC), summing to 1.8 min.", "Its runs, timed or not, include those on the perfect crystal, and any on an element, but not those behind its hull of competing phases."]}}